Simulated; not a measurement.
{"formula": "KPuO3Cl", "space_group": "P2_1/m", "property": "band gap", "method": {"name": "HSE06, without phonons or spin–orbit coupling", "program": "dft", "known_error": "We have no test on such magnets, and in our tests on four magnetic dioxides of actinides HSE06 missed the measured gap by 0.3 eV on average."}, "notes": ["Whether the gap is direct is judged in the zone of the magnetic cell, which is twice as large as the crystal's primitive cell and folds its bands.", "Spin–orbit coupling, which is left out, splits a partly filled f shell, and may change this gap markedly.", "The remaining notes are on the crystal's structure and ground state.", "A partly filled 5f shell has several states in r²SCAN, and a calculation can end in one that is up to 0.1 eV per atom above the lowest, with another gap and another ranking of the magnetic orders.", "r²SCAN puts the filled 5f levels of plutonium too high and the empty ones too low, so the real gap may be much wider than r²SCAN's, as it was by 1.5 to 2 eV in our tests of three dioxides.", "r²SCAN can choose the wrong magnetic order, or give one to a crystal that really has none."], "caution": "The crystal's structure or ground state is in some doubt; see the notes after the results.", "structure": {"cell": {"a": 6.722, "b": 4.132, "c": 9.29, "beta": 111.09}, "sites": [["K", "2e", 0.1441, 0.25, 0.2909], ["Pu", "2e", 0.4147, 0.25, 0.8274], ["O", "2e", 0.1477, 0.25, 0.8227], ["O", "2e", 0.5415, 0.25, 0.0865], ["O", "2e", 0.6767, 0.25, 0.8221], ["Cl", "2e", 0.7137, 0.25, 0.4265]], "relaxed_in": "r²SCAN", "starting_structure": "a guess, made by putting other elements into a known structure and scaling its cell"}, "values": {"band_gap_eV": 2.85, "gap_type": "direct", "least_direct_gap_eV": 2.85, "band_gap_with_spin_orbit_eV": null}, "ground_state": {"method": "r²SCAN", "program": "dft", "energy_above_hull_meV_per_atom": 10, "band_gap_eV": 1.39, "band_gap_with_spin_orbit_eV": 1.17, "magnetic_order": "antiferromagnetic"}, "notes_on_the_results": {"notes": ["HSE06 with spin–orbit coupling isn't set up here for magnets. The change that the coupling makes in r²SCAN would leave a gap of 2.63 eV, but what it does to this partly filled shell there needn't hold in HSE06.", "The remaining notes are on the crystal's structure and ground state.", "The crystal's relaxation moved far from the starting structure.", "The crystal's structure is within 0.1 Å of space group Cmcm.", "The ground state's moments on plutonium are the spins alone, without the orbital moments that spin–orbit coupling brings. The real moments on plutonium, and their order, may be quite different, or they may vanish.", "In its magnetic order, a distortion shifts atoms by up to 0.01 Å, which is averaged out in the structure that is given."]}, "run_times": {"this_property": ["HSE06 single point with band energies, 2 runs (24 atoms, 18 k-points, bands at 7 k-points, spin-polarised): 36 to 43 min each on 16 vCPUs (Intel Xeon).", "PBEsol+U single point, 2 runs (24 atoms, 8 k-points, spin-polarised): 33 to 44 s each on 4 vCPUs (Intel Xeon).", "PBEsol+U single point (24 atoms, 8 k-points, spin-polarised): 74 s on 16 vCPUs (Intel Xeon).", "PBEsol+U search for the lowest filling of the orbitals (24 atoms, 8 k-points, spin-polarised, light settings): 20 min on 4 vCPUs (Intel Xeon).", "Together these used 23 vCPU-hours."]}}